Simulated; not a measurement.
{"formula": "BiGaSbO6", "space_group": "P-31c", "property": "optical response and colour of a metal", "method": {"name": "r²SCAN", "program": "dft", "known_error": "In our tests on 21 metals, its reflectance near 633 nm missed the measured one by 4 percentage points in the median, but by 19 to 28 in copper, TiN and AuAl₂, and in an earlier test by 38 in VN."}, "notes": ["The spectrum is that of independent particles, without local fields or spin–orbit coupling. The free electrons' damping isn't calculated, but taken as 0.1 eV. The transitions between bands are smeared by 0.1 eV, and their lifetimes, which would smooth peaks and dips, are left out.", "A reflectance is a flat surface's at normal incidence, and the colour is that of its mirror reflection in daylight. They and ε are means over polarisations. The film is free-standing and has that mean ε, and the sunlight is AM1.5G. The sphere is far smaller than the wavelength, and a value for a range is a mean over photon energy. The dip is the lowest clear local minimum from 390 to 750 nm, and its place is only rough.", "The lowest plasmon is taken as the first energy at which ε₁ rises through zero with an ε₂ under 2, or under 5 if that zero is sharp. The strongest peak of energy loss can lie far higher.", "The remaining notes are on the crystal's structure and ground state.", "By the formula's charges, its Bi or Sb has a partly filled s shell, so in the real crystal those ions may split into two valences and open a gap. In our tests BaBiO₃, SrBiO₃ and BiO₂ were metals with one Bi site, but had gaps in lower forms with two."], "structure": {"cell": {"a": 5.19, "c": 9.471}, "sites": [["Bi", "2b", 0, 0, 0], ["Ga", "2c", "1/3", "2/3", 0.25], ["Sb", "2d", "2/3", "1/3", 0.25], ["O", "12i", 0.0011, 0.3595, 0.1373]], "relaxed_in": "r²SCAN", "starting_structure": "a calculated one from the Alexandria database"}, "values": {"unscreened_plasma_energy_of_free_electrons_eV": 2.73, "least_unscreened_plasma_energy_over_polarisations_eV": 2.48, "polarisation_of_plasmon_and_onset": "along c", "lowest_plasmon_eV": 1.22, "interband_onset_eV": 1.22, "width_of_clear_window_above_plasmon_eV": 0.0, "reflectance_percent": {"450 nm": 17, "550 nm": 19, "633 nm": 16, "650 nm": 16}, "permittivity_at_633_nm": {"ε1": 4.1, "ε2": 2.5}, "dip_in_reflectance": {"wavelength_nm": 410, "reflectance_percent": 8}, "interband_ε2": {"0.5 eV": 0.03, "0.75 eV": 0.01, "1 eV": 0.02, "1.25 eV": 0.65, "1.5 eV": 1.3, "2 eV": 2.4, "3 eV": 1.4, "5 eV": 0.64}, "colour_CIELAB": {"L*": 50, "a*": -10, "b*": 4, "C*": 10}, "sunlight_absorbed_by_an_opaque_piece_percent": 75, "daylight_through_a_10_nm_film_percent": 70, "width_of_hyperbolic_range_eV": 0.06, "absorption_of_a_small_sphere_in_water_um2_per_um3": {"400 to 700 nm": 14, "700 to 1350 nm": 10}, "mean_interband_ε2_from_800_to_2500_nm": 0.36}, "ground_state": {"method": "r²SCAN", "program": "dft", "energy_above_hull_meV_per_atom": 72, "magnetic_order": "none"}, "notes_on_the_results": {"notes": ["The free electrons' plasma energy is 2.73 eV (2.5 across c and 3.2 along c). The plasmon is given for light polarised along c, where the crystal conducts best. With the transitions between bands, the lowest plasmon lies at 1.22 eV, where that polarisation's ε₁ rises through zero and ε₂, with the free electrons' part, is 1.6. By axis, the lowest plasmons are: 1.04 eV across c and 1.22 eV along c.", "Up to 8 eV, the mean ε₂ of the transitions between bands has local peaks of 4.3 at 2.5 eV, 1.7 at 3.6 eV, 1.9 at 4.5 eV and 3.7 at 6.4 eV. For light polarised along c, the ε₂ of the transitions between bands first reaches 1 at 1.22 eV. It is over 1 at the plasmon, so no clear window, in which it would stay under 1, opens there.", "At 633 nm, depending on the polarisation, it reflects 17% across c and 14% along c, a contrast of 3 points.", "Between 0.5 and 5 eV, a small sphere of it in water absorbs with its most prominent peak at 0.84 eV, where its cross-section for each volume is 60 μm² per μm³ and ε is −3.4 + 1.0i for the polarisation that absorbs most. The sphere's plasmon needs ε₁ near −3.5 and a small ε₂.", "From 1.08 eV to 1.14 eV the crystal is hyperbolic: ε₁ is negative for one polarisation and positive for another, and in both larger in size than ε₂. The loss matters least at 1.11 eV, where ε is 0.95 + 0.55i across c and −1.6 + 0.99i along c. Its lower end is set by the positive ε₁, and just beyond it ε is 0.45 + 0.56i across c. Its upper end is set by the negative ε₁, and just beyond it ε is −0.94 + 1.1i along c."]}, "run_times": {"this_property": ["r²SCAN single point with independent-particle optics (18 atoms, 324 k-points, 71 empty bands): 32 min on 4 vCPUs (AMD EPYC)."]}}